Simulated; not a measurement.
{"formula": "WMoGe4", "space_group": "P4/mmm", "property": "relaxed structure and formation energy", "method": {"name": "r²SCAN", "program": "our DFT code", "known_error": "On alloys and other crystals with few anions or none in our tests, it missed measured formation enthalpies by 0.05 eV per atom and volumes by 1.5% on average. Its competing phases and elements may have used any of our builds. Put on one zero, their energies agreed within 0.13 meV per atom in nine of ten, but about one magnetic run in fifty ended in another state."}, "notes": ["A learned potential took the relaxation's first steps, and DFT finished it. No distortion of lower symmetry was looked for, except any that an order of spins or orbitals brings, so the crystal may be unstable against one.", "The values with spin–orbit coupling rest on a further run, with no atom moved. All the others leave it out. In our tests on six compounds, our DFT code and VASP differed by 0.01 eV per atom on average in the coupling's effect on the formation energy.", "The hull is built from a list of measured and predicted phases of these elements, in the same method. Most of those were relaxed by a learned potential and then loosely by DFT, which in a few left the potential's cell as it was.", "In our tests the cohesive energies of 22 transition metals missed by 0.4 eV per atom on average, and a compound carries its elements' errors in proportion.", "The states at the Fermi level are averaged over about 0.1 eV.", "A label such as Ge1 counts that element's sites, in the structure's order.", "The formation energy is relative to bcc W, bcc Mo and diamond Ge.", "Our list of phases has no other structure of this formula, so none was compared."], "structure": {"cell": {"a": 3.321, "c": 8.186}, "sites": [["W", "1a", 0, 0, 0], ["Mo", "1d", 0.5, 0.5, 0.5], ["Ge", "2g", 0, 0, 0.3384], ["Ge", "2h", 0.5, 0.5, 0.1625]], "relaxed_in": "r²SCAN", "before_relaxation": {"source": "a guess, made by putting other elements into another crystal's structure, and relaxing or resizing it with learned potentials", "space_group": "P4/mmm", "cell": {"a": 3.318, "c": 8.182}, "sites": [["W", "1a", 0, 0, 0], ["Mo", "1d", 0.5, 0.5, 0.5], ["Ge", "2g", 0, 0, 0.3383], ["Ge", "2h", 0.5, 0.5, 0.1633]]}}, "values": {"formation_energy_eV_per_atom": 0.014, "energy_above_hull_meV_per_atom": 86, "cohesive_energy_eV_per_atom": 4.84, "band_gap_eV": 0.0, "states_at_fermi_level_per_eV_per_atom": 0.17, "unenhanced_sommerfeld_coefficient_mJ_per_K2_per_mol_of_atoms": 0.39, "density_g_per_cm3": 10.49, "volume_Å3_per_atom": 15.05, "magnetic_order": "none", "formation_energy_with_spin_orbit_eV_per_atom": 0.025, "band_gap_with_spin_orbit_eV": 0.0, "states_at_fermi_level_with_spin_orbit_per_eV_per_atom": 0.17, "dimensions_of_bonding": 3, "is_polar": false, "nearest_neighbours_Å": {"Ge–Ge": 2.64, "Mo–Ge": 2.7, "W–Ge": 2.7}, "neighbours": {"W": "10 Ge (8 at 2.70 and 2 at 2.77 Å) and 4 W at 3.32 Å", "Mo": "10 Ge (8 at 2.70 and 2 at 2.76 Å) and 4 Mo at 3.32 Å", "Ge1": "5 Ge (1 at 2.64 and 4 at 2.75 Å), 4 Mo at 2.70 Å and 1 W at 2.77 Å", "Ge2": "5 Ge (1 at 2.66 and 4 at 2.75 Å), 4 W at 2.70 Å and 1 Mo at 2.76 Å"}, "lowest_mixture_of_other_formulas": [{"formula": "MoGe2", "space_group": "Pnma", "share_of_atoms": 0.5, "formation_energy_eV_per_atom": -0.144, "structure_is_from": "the Materials Project"}, {"formula": "Ge", "share_of_atoms": 0.333}, {"formula": "W", "share_of_atoms": 0.167}], "energy_above_that_mixture_meV_per_atom": 86}, "notes_on_the_results": {"notes": ["The relaxed crystal is itself among the listed phases, one built by analogy with a form of WMoSi₄.", "No lower state came from starting with parallel or opposed spins.", "Its electrons could fill whole bands, but these overlap the next by at least 0.98 eV."]}, "run_times": {"relaxation_and_ground_state": ["The learned potential PET-MAD, first guess at the structure, which DFT may not use (6 atoms): 17 s on 4 vCPUs (AMD EPYC).", "Our DFT code, r²SCAN single point, 11 runs: from 6 s (6 atoms, 384 k-points, light settings) to 22 s (12 atoms, 256 k-points, spin-polarised, light settings) on 4 vCPUs (AMD EPYC), summing to 2.0 min.", "Our DFT code, r²SCAN single point (12 atoms, 256 k-points, spin-polarised, light settings): 11 s on 16 vCPUs (AMD EPYC).", "Our DFT code, r²SCAN relaxation (6 atoms, 384 k-points, 5 steps): 13 s on 4 vCPUs (AMD EPYC).", "Our DFT code, r²SCAN single point with band energies (6 atoms, 486 k-points, bands at 234 k-points): 18 s on 4 vCPUs (AMD EPYC).", "Our DFT code, r²SCAN single point with density of states (6 atoms, 216 k-points, 1,728-point k-mesh for the density of states): 12 s on 4 vCPUs (AMD EPYC).", "Our DFT code, r²SCAN+SOC single point with density of states (6 atoms, 216 k-points, 1,728-point k-mesh for the density of states): 11 s on 16 vCPUs (AMD EPYC).", "Together these used 18 vCPU-minutes."]}}